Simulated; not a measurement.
{"material": "amorphous Si₇₈Al₂₂ oxynitride with 33% N", "family": "silicate glasses and oxynitrides", "design": {"base": "Si", "second": "Al", "second_percent": 22, "third": null, "third_percent": 0, "fourth": null, "fourth_percent": 0, "nitrogen": 33}, "nominal_atomic_percent": {"Al": 8.39, "N": 20.42, "O": 41.45, "Si": 29.74}, "method": "One cell of this glass, which learned potentials quenched from the melt and DFT then relaxed. One cell's values scatter about the glass's. Springs kept the hot anions from pairing. So fast a quench leaves more disorder than a real glass has, and the composition may really crystallise or unmix. VASP then calculated the cells in r²SCAN+rVV10 at one k-point, without spin. A cell counts as relaxed if no force is over 0.15 eV/Å. A learned potential proposes how the ions follow a strain or a field, and directions in which it slides are pinned. That can leave one cell's modulus a fifth too high. The moduli are Voigt's averages, an upper bound. Neighbours are counted within 1.32 times the cation's usual distance to its three nearest anions, and their means are over the cations. The mean bond length averages each kind of bond's median. The formation energy is from the elements' crystals and molecules, whose runs had their own cutoff and k-meshes, with no correction. The electrons' responses are plain r²SCAN's. The spectrum is of independent electrons on a finer mesh, with the empty bands raised by HSE06's shift. Tauc's line is fitted where α is 30,000 to 200,000 per cm, and no gap is given where it ends well below the cells' lowest transitions. The index is at 633 nm, from ε∞ in a finite field, with that spectrum's dispersion.", "check_against_measurements": {"summary": "Against measurements on dense films and bulk glasses of oxides and oxynitrides, this method's mean error, and its root-mean-square error in a change, were: density 1% low and 5% (45 cases); Young's modulus 18% low and 21% (29 cases); index 1% high and 3% (34 cases); dielectric constant κ 3% low and 37% (76 cases); Tauc gap 13% low and 23% (31 cases, and 1 with no value). Over amorphous materials of all sorts, they were 1% high and 2% for 50 bond lengths, and 1% high and 13% for 53 coordination numbers. No formation energy or thermal conductivity was compared.", "properties": {"density": {"bar": "met", "least_change_taken_as_resolved": "12%"}, "Young's modulus": {"bar": "missed, with an error in a change of 21% (23% among films), against a bar of 11% and 64% for predicting no change", "least_change_taken_as_resolved": "26%"}, "refractive index": {"bar": "missed, with an error in a change of 4.1% among films, against a bar of 3.5% and 19% for predicting no change", "least_change_taken_as_resolved": "7%"}, "dielectric constant κ": {"bar": "missed, with an error in a change of 37% (45% among films), against a bar of 15% and 90% for predicting no change", "least_change_taken_as_resolved": "57%"}, "Tauc gap": {"bar": "missed, with an error in a change of 23%, against a bar of 9% and 39% for predicting no change", "least_change_taken_as_resolved": "26%"}, "mean bond length": {"bar": "missed, with an error in a change of 2.7% among films, against a bar of 2% and 22% for predicting no change", "least_change_taken_as_resolved": "4%"}, "mean coordination number": {"bar": "missed, with an error in a change of 13% (15% among films), against a bar of 10% and 69% for predicting no change", "least_change_taken_as_resolved": "17%"}}}, "atoms_in_the_cell": {"Al": 8, "N": 20, "O": 42, "Si": 30}, "density_g_per_cm3": 2.534, "youngs_modulus_gpa": 108.48, "mean_coordination": 3.947, "mean_bond_length_angstrom": 1.696, "formation_energy_ev_per_atom": -2.263, "static_dielectric_constant": 5.901, "refractive_index": 1.669, "tauc_gap_ev": 5.098, "bulk_modulus_gpa": 74.3, "shear_modulus_gpa": 43.162, "electronic_dielectric_constant": 2.733, "hse06_gap_between_levels_at_gamma_ev": 4.38, "failures": [], "structure_from_the_learned_potential": {"cubic_cell_side_angstrom": 10.989, "positions_angstrom": {"Al": [[0.503, 6.846, 6.621], [3.602, 5.027, 1.319], [6.636, 6.658, 0.785], [1.4, 9.105, 4.893], [2.332, 3.451, 10.454], [6.254, 0.611, 3.789], [2.043, 0.442, 8.58], [7.771, 9.357, 1.916]], "N": [[6.364, 10.538, 2.338], [0.137, 5.358, 7.609], [8.76, 4.117, 5.385], [3.961, 4.227, 10.649], [9.033, 8.404, 3.108], [9.595, 2.802, 3.013], [1.464, 9.025, 3.01], [4.999, 0.924, 5.104], [6.237, 0.681, 7.801], [1.919, 7.631, 5.843], [7.693, 1.57, 4.405], [2.885, 10.019, 5.451], [10.688, 9.716, 5.319], [0.004, 6.112, 10.357], [0.087, 6.565, 2.11], [7.215, 6.521, 6.007], [1.373, 8.275, 0.37], [5.423, 10.679, 10.499], [3.805, 9.35, 1.335], [10.52, 1.464, 5.229]], "O": [[4.815, 7.943, 5.574], [4.719, 5.287, 5.857], [3.648, 7.724, 10.021], [6.416, 3.862, 3.791], [6.167, 6.078, 10.237], [9.287, 5.625, 3.635], [10.125, 8.63, 9.7], [6.411, 8.447, 0.998], [9.193, 4.282, 9.431], [0.7, 0.264, 7.439], [2.824, 4.835, 7.569], [8.414, 1.998, 8.72], [5.553, 5.463, 1.583], [1.602, 0.025, 1.214], [4.212, 2.762, 6.921], [8.268, 10.433, 9.262], [3.756, 0.662, 8.311], [2.88, 6.828, 1.612], [1.716, 4.505, 0.885], [5.312, 4.73, 8.3], [1.345, 7.671, 8.657], [0.979, 3.851, 9.29], [10.682, 0.133, 10.26], [2.255, 1.691, 4.864], [3.875, 4.386, 2.94], [8.965, 0.139, 6.924], [1.2, 2.876, 6.844], [3.356, 0.237, 3.121], [1.876, 1.621, 10.082], [2.187, 9.927, 9.429], [8.289, 6.591, 1.377], [8.637, 2.424, 0.329], [6.645, 3.499, 10.104], [0.468, 3.893, 4.536], [8.923, 9.824, 0.735], [3.746, 8.65, 7.684], [5.661, 6.389, 3.808], [6.583, 2.901, 6.348], [9.481, 10.974, 3.193], [0.174, 2.099, 0.962], [10.059, 4.413, 1.094], [9.952, 6.784, 5.805]], "Si": [[5.376, 4.95, 3.153], [5.451, 1.734, 6.561], [10.604, 4.981, 9.164], [9.38, 6.837, 2.512], [8.167, 3.078, 9.885], [9.311, 1.42, 3.992], [0.811, 0.878, 0.146], [5.122, 0.22, 9.024], [9.798, 2.855, 1.348], [2.571, 10.189, 2.191], [1.297, 7.698, 1.979], [8.621, 5.898, 5.583], [3.382, 0.482, 4.748], [9.92, 9.571, 3.862], [4.334, 4.376, 7.114], [5.448, 9.898, 0.995], [10.503, 0.139, 6.356], [9.462, 10.016, 10.262], [0.916, 2.471, 5.293], [3.099, 8.088, 0.481], [3.404, 8.506, 6.099], [5.683, 6.571, 5.426], [9.885, 4.114, 4.087], [0.314, 5.38, 0.88], [1.368, 4.222, 7.669], [7.955, 0.566, 8.135], [2.749, 8.538, 8.896], [0.42, 7.732, 10.045], [5.473, 4.659, 9.9], [7.351, 3.179, 4.966]]}}, "structure_relaxed_by_dft": {"cubic_cell_side_angstrom": 10.963, "positions_angstrom": {"Al": [[0.528, 6.855, 6.636], [3.583, 5.017, 1.316], [6.629, 6.641, 0.76], [1.393, 9.077, 4.875], [2.314, 3.432, 10.443], [6.235, 0.612, 3.789], [2.039, 0.429, 8.566], [7.759, 9.328, 1.917]], "N": [[6.363, 10.516, 2.337], [0.115, 5.352, 7.597], [8.734, 4.123, 5.39], [3.938, 4.22, 10.621], [8.966, 8.351, 3.127], [9.551, 2.779, 3.017], [1.5, 9.0, 3.009], [4.986, 0.931, 5.107], [6.226, 0.698, 7.792], [1.933, 7.606, 5.814], [7.662, 1.568, 4.431], [2.859, 10.017, 5.458], [10.652, 9.662, 5.337], [10.962, 6.103, 10.339], [0.086, 6.558, 2.114], [7.227, 6.58, 5.977], [1.377, 8.25, 0.364], [5.424, 10.653, 10.476], [3.809, 9.32, 1.324], [10.506, 1.441, 5.215]], "O": [[4.817, 7.965, 5.496], [4.719, 5.315, 5.823], [3.642, 7.666, 9.984], [6.406, 3.852, 3.785], [6.161, 6.055, 10.192], [9.266, 5.596, 3.615], [10.1, 8.605, 9.643], [6.404, 8.422, 0.987], [9.156, 4.281, 9.44], [0.695, 0.253, 7.441], [2.792, 4.856, 7.508], [8.423, 2.0, 8.683], [5.553, 5.444, 1.562], [1.615, 0.035, 1.229], [4.173, 2.778, 6.889], [8.245, 10.422, 9.255], [3.75, 0.684, 8.289], [2.881, 6.802, 1.6], [1.702, 4.487, 0.895], [5.274, 4.728, 8.268], [1.342, 7.648, 8.606], [0.971, 3.841, 9.276], [10.67, 0.115, 10.24], [2.256, 1.707, 4.832], [3.867, 4.393, 2.943], [8.933, 0.133, 6.895], [1.185, 2.864, 6.834], [3.383, 0.234, 3.117], [1.878, 1.608, 10.062], [2.223, 9.884, 9.396], [8.279, 6.556, 1.342], [8.596, 2.407, 0.331], [6.604, 3.462, 10.052], [0.464, 3.888, 4.522], [8.935, 9.766, 0.748], [3.777, 8.601, 7.645], [5.701, 6.387, 3.772], [6.545, 2.927, 6.357], [9.394, 10.913, 3.237], [0.164, 2.092, 0.962], [10.027, 4.401, 1.108], [9.968, 6.772, 5.773]], "Si": [[5.377, 4.944, 3.136], [5.424, 1.745, 6.561], [10.561, 4.975, 9.149], [9.347, 6.806, 2.496], [8.136, 3.061, 9.856], [9.271, 1.407, 4.009], [0.813, 0.87, 0.157], [5.113, 0.236, 9.012], [9.757, 2.842, 1.353], [2.586, 10.155, 2.197], [1.301, 7.682, 1.985], [8.617, 5.9, 5.584], [3.374, 0.49, 4.744], [9.808, 9.513, 3.928], [4.308, 4.395, 7.069], [5.443, 9.878, 0.998], [10.479, 0.123, 6.353], [9.442, 9.98, 10.236], [0.912, 2.466, 5.277], [3.104, 8.063, 0.466], [3.405, 8.494, 6.06], [5.694, 6.595, 5.389], [9.851, 4.095, 4.085], [0.307, 5.369, 0.888], [1.346, 4.219, 7.647], [7.941, 0.567, 8.114], [2.769, 8.492, 8.848], [0.423, 7.717, 10.014], [5.447, 4.642, 9.867], [7.328, 3.181, 4.979]]}}, "run_times": ["melt and quench on the learned potential PET-MAD-S 1.6 (with VASP's single points, to correct its pressure), 6 runs (97 to 102 atoms): 6,674 to 8,398 s each on 4 vCPUs (AMD EPYC).", "r²SCAN+rVV10 relaxation in VASP, 6 runs (97 to 102 atoms): 180 to 763 s each on 16 vCPUs (AMD EPYC, Intel Xeon).", "r²SCAN response to a field in VASP, 4 runs (97 to 102 atoms): 345 to 1,116 s each on 16 vCPUs (AMD EPYC, Intel Xeon).", "r²SCAN+rVV10 force constants in VASP, 4 runs (97 to 102 atoms): 341 to 834 s each on 16 vCPUs (AMD EPYC, Intel Xeon).", "r²SCAN+rVV10 elastic constants in VASP, 6 runs (97 to 102 atoms): 628 to 1,330 s each on 16 vCPUs (AMD EPYC, Intel Xeon).", "HSE06 levels in VASP, 4 runs (97 to 102 atoms): 72 to 111 s each on 16 vCPUs (AMD EPYC, Intel Xeon).", "r²SCAN optical spectrum in VASP, 4 runs (97 to 102 atoms): 304 to 454 s each on 16 vCPUs (AMD EPYC, Intel Xeon)."]}